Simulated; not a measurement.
{"formula": "BaPt2Ga", "space_group": "P6_3/mmc", "property": "optical response and colour of a metal", "method": {"name": "r²SCAN", "program": "dft", "known_error": "In our tests on 21 metals, its reflectance near 633 nm missed the measured one by 4 percentage points in the median, but by 19 to 28 in copper, TiN and AuAl₂, and in an earlier test by 38 in VN."}, "notes": ["The spectrum is that of independent particles, without local fields or spin–orbit coupling. The free electrons' damping isn't calculated, but taken as 0.1 eV. The transitions between bands are smeared by 0.1 eV, and their lifetimes, which would smooth peaks and dips, are left out.", "A reflectance is a flat surface's at normal incidence, and the colour is that of its mirror reflection in daylight. They and ε are means over polarisations. The film is free-standing and has that mean ε, and the sunlight is AM1.5G. The sphere is far smaller than the wavelength, and a value for a range is a mean over photon energy. The dip is the lowest clear local minimum from 390 to 750 nm, and its place is only rough.", "The lowest plasmon is taken as the first energy at which ε₁ rises through zero with an ε₂ under 2, or under 5 if that zero is sharp. The strongest peak of energy loss can lie far higher. Over 8 eV ε₁ often grazes zero, so the plasmon can be many eV wide, and another zero could have counted. Its energy hasn't been tested against measurement."], "values": {"unscreened_plasma_energy_of_free_electrons_eV": 4.63, "least_unscreened_plasma_energy_over_polarisations_eV": 1.95, "polarisation_of_plasmon_and_onset": "across c", "lowest_plasmon_eV": 10.52, "interband_onset_eV": null, "reflectance_percent": {"450 nm": 38, "550 nm": 50, "633 nm": 53, "650 nm": 56}, "permittivity_at_633_nm": {"ε1": -3.8, "ε2": 8.3}, "dip_in_reflectance": {"wavelength_nm": 440, "reflectance_percent": 37}, "interband_ε2": {"0.5 eV": 87, "0.75 eV": 37, "1 eV": 16, "1.25 eV": 10, "1.5 eV": 12, "2 eV": 8.2, "3 eV": 7.8, "5 eV": 5.2}, "plasmonic_quality_−ε1/ε2_at_633_nm": 0.46, "colour_CIELAB": {"L*": 76, "a*": -3, "b*": 11, "C*": 11}, "sunlight_absorbed_by_an_opaque_piece_percent": 41, "daylight_through_a_10_nm_film_percent": 45, "width_of_hyperbolic_range_eV": 0.53, "absorption_of_a_small_sphere_in_water_um2_per_um3": {"400 to 700 nm": 24, "700 to 1350 nm": 4.5}, "mean_interband_ε2_from_800_to_2500_nm": 27}, "structure": {"cell": {"a": 4.422, "c": 11.226}, "sites": [["Ba", "2c", "1/3", "2/3", 0.25], ["Pt", "4f", "1/3", "2/3", 0.5435], ["Ga", "2a", 0, 0, 0]], "relaxed_in": "r²SCAN", "starting_structure": "a calculated one from the Alexandria database"}, "ground_state": {"method": "r²SCAN", "program": "dft", "energy_above_hull_meV_per_atom": 65, "magnetic_order": "none"}, "notes_on_the_results": {"notes": ["The free electrons' plasma energy is 4.63 eV (5.5 across c and 2.0 along c). The plasmon is given for light polarised across c, where the crystal conducts best. That polarisation's ε₁ first rises through zero at 6.59 eV, but with an ε₂ of 2.8 that is too damped to count as a plasmon. With such a loss a zero counts only if its width is under a fifth of its energy, and this one's width is 2.66 eV. The lowest zero that is sharp, or has little loss, is the plasmon at 10.52 eV.", "Up to 8 eV, the mean ε₂ of the transitions between bands has a local peak of 8.2 at 3.2 eV. For light polarised across c, the ε₂ of the transitions between bands is already over 1 at 0.3 eV, the lowest energy that is looked at, so no onset is given. A clear window, in which it stays under 1 just above the plasmon, is looked for only where the plasmon lies under 5 eV.", "At 633 nm, by axis, ε is −8.0 + 8.8i across c and 4.5 + 7.1i along c. Depending on the polarisation, it reflects 64% across c and 30% along c, a contrast of 34 points.", "Between 0.5 and 5 eV, a small sphere of it in water absorbs with its most prominent peak at 2.66 eV, where its cross-section for each volume is 35 μm² per μm³ and ε is −3.2 + 6.2i for the polarisation that absorbs most. By 5 eV that cross-section has risen further, to 78. The sphere's plasmon needs ε₁ near −3.5 and a small ε₂.", "From 0.82 eV to 1.35 eV the crystal is hyperbolic: ε₁ is negative for one polarisation and positive for another, and in both larger in size than ε₂. The loss matters least at 1.14 eV, where ε is −41 + 16i across c and 15 + 5.9i along c. Its lower end is set by the positive ε₁, and just beyond it ε is 5.3 + 5.6i along c. Its upper end is set by the positive ε₁, and just beyond it ε is 14 + 14i along c."]}, "run_times": {"this_property": ["r²SCAN single point with independent-particle optics (8 atoms, 400 k-points, 144 bands, k·p interpolation between the k-points): 1.9 min on 4 vCPUs (Intel Xeon)."]}}